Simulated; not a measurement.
{"step": "CH3C(O)CHCHCHCH* + O* → CH2C(O)CHCHCHCH* + OH*", "face": "Rh(111)", "about": "Part of a network of reactions for the thermal atomic layer deposition of Rh on itself. The slab was cut from the crystal at rev-vdW-DF2's lattice (a = 3.811 Å), and is 6.6 Å thick, with its lowest 50% of atoms held. In rev-vdW-DF2's tests of this slab with Cl, CO and an adatom, a finer k-mesh than the energies' moved an energy of adsorption by up to 0.01 eV (0.6%), a wider cell (where the site was the same) by 0.04 eV (2.1%), and more held layers by 0.06 eV (3.0%), where the percentages are of those energies' mean size. The clean slab has no moment in rev-vdW-DF2, but r²SCAN+rVV10 has a magnetic state that is 3 meV an atom lower, which isn't used.", "method": "Plane-wave PAW DFT in our DFT code. rev-vdW-DF2 made the structures and vibrations, from starts that learned potentials proposed, and r²SCAN+rVV10, optB88-vdW and RPBE are single points on those structures. optB88-vdW is close kin to rev-vdW-DF2, so their agreement shows little, and RPBE has no dispersion, so it binds large fragments too weakly. A star marks what is adsorbed. Each fragment is alone in its cell on a clean face, where a film that grows is crowded and rough. Energies are electronic, with no zero-point energy unless they say so. The slab is Rh64, with its lowest 32 atoms held, in a cell of 1.01 nm² by 25 Å, with a dipole correction. Its k-mesh is 2×2 shifted for structures and 3×3 shifted for energies, which are extrapolated from a Gaussian smearing of 0.2 eV. Each energy had a search for lower electronic states. rev-vdW-DF2's also tested for a magnet, and the other methods have spin only where it found one. Wavenumbers are with the slab held still, so by the reduced mass the stretch of a bond to one of its atoms is too low, by up to about half where that atom is much the lighter. Reactants and products are each at their lowest found, and apart, from runs that aren't among those timed here. Atoms count as bonded within 1.22 times the sum of their covalent radii plus 0.1 Å, and hollows of different stacking aren't told apart.", "search": "The learned potential PET-MAD began 18 scans and 40 guesses with the bonds half made, and refined the lowest, which it also tried at 24 other places. Another learned potential climbed from 32 copies of the lowest tops. DFT tried 4 of the lowest paths, and a lower one may exist. Moves between sites and conformers are taken to be faster than the step. One calculator jumped between all these structures, which is the likely cause of any warning on its trajectory's energy.", "known_errors": ["Against 15 barriers of small molecules on Ru, Rh, Ir and NiAl, derived from measurements (three are those of functionals that match molecular beams, one of them RPBE), the mean absolute error was 0.41 eV (46% of the mean size) in rev-vdW-DF2, 0.50 (55%) in r²SCAN+rVV10, 0.35 (39%) in optB88-vdW and 0.16 (18%) in RPBE. On average rev-vdW-DF2 put the 7 from the gas 0.56 eV (77%) too low, the 5 splittings on the surface 0.29 eV (31%) too low and the 3 recombinations 0.28 eV (22%) too high. In rev-vdW-DF2, 29 differences between them of over 0.2 eV (0.87 on average) were 58% off, and 86% had the right sign. So rev-vdW-DF2 missed our pass mark (0.2 eV and 25%, with differences under 50% off and 85% right in sign). RPBE met it. Trends between faces are barely tested. No measured case had a halogen, a precursor or a large ligand, or was on Mo or a silicide.", "A random 162 steps were searched again on PET-MAD alone, about three times as hard and from another seed. In rev-vdW-DF2 its top was over 0.1 eV lower (about 14% of a typical barrier) in 24, and that much higher in 11. Only 10 of the lower ones were converged saddles that lead to the products, and those were at most 0.5 eV lower.", "As a test of the program alone, VASP made r²SCAN+rVV10 single points on the same structures for 1099 steps of smaller fragments without spin. Its barriers differed from our DFT code's by a mean 0.004 eV (0.6% of their mean size), and by at most 0.03."], "outcome": "The top is a saddle that was converged on DFT's forces, with a negative curvature along its mode. DFT relaxations from its two sides gave the structures before and after it. Those could stop at 0.05 eV/Å, so either may be a shelf and no true minimum.", "top_above_the_reactants_eV": {"rev-vdW-DF2": 1.07, "r²SCAN+rVV10": 1.12, "optB88-vdW": 1.08, "RPBE": 1.04, "range": "0.08 eV, 7% of their mean size (0.05 eV without RPBE)"}, "reaction_energy_eV": {"rev-vdW-DF2": 0.02, "r²SCAN+rVV10": -0.05, "optB88-vdW": 0.05, "RPBE": 0.16, "range": "0.21 eV, of values near zero (0.10 eV without RPBE)", "signs": "differ"}, "rates": {"about": "By transition-state theory, at kT/h over the highest in free energy of the top and the two sides, with no tunnelling, diffusion or count of equivalent paths. Where two fragments meet, a constant is per site, and is to be multiplied by both coverages. The adsorbate's atoms vibrate harmonically on a rigid slab, with imaginary modes and those under 50 cm⁻¹ raised to that, which understates the entropy of what is loosely bound.", "°C": [200, 300, 400], "forward": {"rev-vdW-DF2_zero_point_change_to_the_top_eV": -0.13, "rev-vdW-DF2_prefactor_over_the_top_at_300_°C_per_s": "4.1e+12", "log10_rate_constant_per_s": {"rev-vdW-DF2": [2.6, 4.4, 5.7], "r²SCAN+rVV10": [2.0, 3.9, 5.2], "optB88-vdW": [2.5, 4.3, 5.6], "RPBE": [2.9, 4.6, 5.8], "range": [0.9, 0.7, 0.6], "range_without_RPBE": [0.6, 0.5, 0.5]}}, "backward": {"rev-vdW-DF2_zero_point_change_to_the_top_eV": -0.1, "rev-vdW-DF2_prefactor_over_the_top_at_300_°C_per_s": "4.5e+12", "log10_rate_constant_per_s": {"rev-vdW-DF2": [2.5, 4.3, 5.5], "r²SCAN+rVV10": [1.2, 3.2, 4.6], "optB88-vdW": [2.8, 4.5, 5.7], "RPBE": [4.3, 5.8, 6.8], "range": [3.1, 2.6, 2.2], "range_without_RPBE": [1.6, 1.3, 1.1]}}}, "in_rev-vdW-DF2": {"apart": {"CH3C(O)CHCHCHCH*": "C to 2 Rh; C to 1 Rh (×4); O to 2 Rh", "O*": "O to 3 Rh", "CH2C(O)CHCHCHCH*": "C to 2 Rh; C to 1 Rh (×5); O to 1 Rh", "OH*": "O to 3 Rh"}, "along_the_path": {"before": {"eV_against_the_top_on_the_structures_mesh": -0.83, "parting_C10–H13_Å": 1.1, "forming_H13–O15_Å": 2.52, "bonded": "C to 3 Rh; C to 1 Rh (×3); O to 1 Rh; O to 3 Rh"}, "top": {"eV_against_the_top_on_the_structures_mesh": 0.0, "parting_C10–H13_Å": 1.59, "forming_H13–O15_Å": 1.1, "bonded": "C to 3 Rh; C to 1 Rh (×3); O to 1 Rh; O to 3 Rh"}, "after": {"eV_against_the_top_on_the_structures_mesh": 0.0, "parting_C10–H13_Å": 1.77, "forming_H13–O15_Å": 1.04, "bonded": "C to 3 Rh; C to 1 Rh (×3); O to 1 Rh; O to 3 Rh"}}, "at_the_top": {"bonds_to_the_slab_Å": {"C1–Rh(s)": [2.0, 2.17, 2.48], "C3–Rh(s)": [2.16], "C5–Rh(s)": [2.2], "C7–Rh(s)": [2.15], "O14–Rh(s)": [2.08], "O15–Rh(s)": [2.11, 2.11, 2.13]}, "own_bonds_Å": {"C1–C3": 1.43, "C3–C5": 1.46, "C5–C7": 1.43, "C7–C9": 1.49, "C9–C10": 1.4, "C9–O14": 1.31}, "bader_charge_e": -1.2, "bader_charges_e": {"C1": -0.26, "C3": -0.06, "C5": -0.08, "C7": -0.08, "C9": 0.68, "C10": -0.16, "O14": -1.05, "O15": -0.96}, "work_function_eV": {"clean": 5.43, "with_it": 4.71}, "d_band_centre_of_the_bonded_atoms_when_clean_eV": -1.77, "largest_move_of_a_slab_atom_Å": 0.13, "wavenumbers_cm-1": "319i 108 116 163 224 251 271 277 290 308 353 426 440 474 493 582 602 623 643 661 720 834 847 887 917 925 944 990 1064 1065 1159 1175 1207 1273 1290 1359 1398 1409 1614 2790 2942 2994 3032 3038 3128", "structure_Å": "C1 0.00 0.00 1.60; H2 -0.91 -0.40 2.10; C3 1.25 -0.44 2.15; H4 1.24 -1.29 2.84; C5 2.50 0.32 2.08; H6 3.40 -0.26 2.33; C7 2.62 1.74 2.22; H8 1.75 2.31 2.56; C9 3.95 2.29 2.59; C10 4.04 3.40 3.44; H11 3.17 3.66 4.05; H12 5.02 3.67 3.83; H13 3.89 4.54 2.34; O14 5.03 1.72 2.12; O15 3.81 5.15 1.43; Rh(s) -0.24 1.32 0.11; Rh(s) 1.11 -1.08 0.09; Rh(s) -1.61 -1.02 0.01; Rh(s) 2.49 1.31 0.12; Rh(s) 5.18 1.31 0.08; Rh(s) 3.81 3.65 -0.05; Rh(s) 2.42 5.97 0.05; Rh(s) 5.19 5.94 0.04"}}, "run_times": ["a search for a fragment's poses with the learned potential PET-MAD (78 atoms): 435 s on 16 vCPUs (AMD EPYC).", "a search for a step's saddles with the learned potential PET-MAD (79 atoms): 859 s on 16 vCPUs (AMD EPYC).", "rev-vdW-DF2 search for a saddle and its ends in our DFT code, with the learned potential PET-MAD choosing the steps, 2 runs (79 atoms): 280 to 2,190 s each on 16 vCPUs (AMD EPYC, Intel Xeon).", "rev-vdW-DF2 relaxation of a slab in our DFT code (64 atoms): 27 s on 16 vCPUs (AMD EPYC).", "rev-vdW-DF2 single point on a slab in our DFT code, with a search for lower electronic states, 3 runs (64 to 79 atoms): 18 to 318 s each on 16 vCPUs (AMD EPYC).", "r²SCAN+rVV10 single point on a slab in our DFT code, with a search for lower electronic states, 2 runs (64 to 79 atoms): 101 to 150 s each on 16 vCPUs (AMD EPYC).", "optB88-vdW single point on a slab in our DFT code, with a search for lower electronic states, 2 runs (64 to 79 atoms): 40 to 89 s each on 16 vCPUs (AMD EPYC).", "RPBE single point on a slab in our DFT code, with a search for lower electronic states, 2 runs (64 to 79 atoms): 29 to 102 s each on 16 vCPUs (AMD EPYC, Intel Xeon).", "searches for saddles and their ends with a learned potential, and not DFT (79 atoms): 13 s on one shared H100.", "rev-vdW-DF2 force constants of an adsorbate by finite differences in our DFT code, 3 runs (79 atoms): 467 to 675 s each on 16 vCPUs (AMD EPYC)."]}